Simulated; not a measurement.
{"formula": "MnFe", "space_group": "Pmmn", "property": "Bader charges", "method": {"name": "r²SCAN, with Bader's analysis of the density", "program": "our DFT code", "known_error": "In our tests on over 100 crystals, our DFT code's and VASP's mean charges of an element differed by 0.01 e in the median, and by about 0.3 e at most, in perchlorates, where our DFT code's match a calculation with all the electrons."}, "notes": ["A Bader charge is not an oxidation state: in a salt it's usually smaller, and in an alloy it also counts how the atoms share the space.", "Our own script averages the atoms' charges, and gives any maximum of the density on a bond between two like atoms of a non-metal or metalloid to those atoms.", "Electrons between the atoms, as in an electride, count as an atom's unless the density has a maximum there.", "The remaining notes are on the crystal's structure and ground state.", "r²SCAN puts the magnetic metals Cr, Fe and Co too low in energy beside many of their compounds, so one that has been made can seem unstable, most of all where that element is among its competing phases.", "r²SCAN can give a metal moments that are too large, or that the real one lacks, and can choose the wrong order.", "r²SCAN's large moments on Mn made several metals' volumes over 5% too large in our tests."], "caution": "The crystal's structure or ground state is in some doubt; see the notes after the results.", "values": {"mean_charges_e": {"Mn": 0.14, "Fe": -0.14}, "mean_basin_volumes_Å3": {"Mn": 12.3, "Fe": 12.8}}, "structure": {"origin_choice": 2, "cell": {"a": 3.023, "b": 3.972, "c": 4.188}, "sites": [["Mn", "2a", 0.25, 0.25, 0.02], ["Fe", "2b", 0.25, 0.75, 0.4942]], "relaxed_in": "r²SCAN", "starting_structure": "a calculated one from the Alexandria database"}, "ground_state": {"method": "r²SCAN", "program": "our DFT code", "energy_above_hull_meV_per_atom": 48, "magnetic_order": "antiferromagnetic"}, "notes_on_the_results": {"notes": ["The remaining notes are on the crystal's structure and ground state.", "The crystal's relaxation moved far from the starting structure."]}, "run_times": {"this_property": ["Our DFT code, r²SCAN single point with Bader charges (8 atoms, 2,250 k-points, spin-polarised): 45 s on 16 vCPUs (AMD EPYC)."]}}